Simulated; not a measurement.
{"formula": "Sr3Ag8Al3", "space_group": "C2/m", "property": "electric field gradients and quadrupole couplings", "method": {"name": "r²SCAN", "program": "dft", "known_error": "In our tests on 74 crystals, 83 quadrupole couplings of various elements lay typically 10% from the measured ones, and within 25% four times in five, though small ones can be far off."}, "notes": ["The gradients are for atoms at rest. Vzz is the tensor's principal value of largest size. A coupling is the size of eQVzz/h, for the isotope's tabulated quadrupole moment Q (Stone, IAEA, INDC(NDS)-0833, 2021). A site's number counts its element's sites in the structure's order."], "caution": "Some of these results are doubtful; see the notes after them.", "values": {"sites": {"Sr1": {"Vzz_1e21_V_per_m2": -3.05, "asymmetry": 0.53, "isotope": "87Sr", "quadrupole_coupling_size_MHz": 22.5, "highest_NQR_line_MHz": 3.66}, "Sr2": {"Vzz_1e21_V_per_m2": -1.13, "asymmetry": 0.95, "isotope": "87Sr", "quadrupole_coupling_size_MHz": 8.34, "highest_NQR_line_MHz": 1.28}, "Ag1": {"Vzz_1e21_V_per_m2": 10.1, "asymmetry": 0.28}, "Ag2": {"Vzz_1e21_V_per_m2": 9.98, "asymmetry": 0.39}, "Ag3": {"Vzz_1e21_V_per_m2": 10.9, "asymmetry": 0.93}, "Ag4": {"Vzz_1e21_V_per_m2": 5.63, "asymmetry": 0.27}, "Al1": {"Vzz_1e21_V_per_m2": 0.71, "asymmetry": 0.77, "Vzz_axis": "along b", "isotope": "27Al", "quadrupole_coupling_size_MHz": 2.5, "highest_NQR_line_MHz": 0.687}, "Al2": {"Vzz_1e21_V_per_m2": -1.35, "asymmetry": 0.45, "Vzz_axis": "at 57° to its shortest bond (to Ag)", "isotope": "27Al", "quadrupole_coupling_size_MHz": 4.79, "highest_NQR_line_MHz": 1.38}}}, "structure": {"cell": {"a": 16.712, "b": 4.606, "c": 9.458, "beta": 121.08}, "sites": [["Sr", "2a", 0, 0, 0], ["Sr", "4i", 0.2975, 0, 0.3355], ["Ag", "4i", 0.1097, 0, 0.3834], ["Ag", "4i", 0.132, 0, 0.8314], ["Ag", "4i", 0.3548, 0, 0.7473], ["Ag", "4i", 0.4869, 0, 0.3089], ["Al", "2c", 0, 0, 0.5], ["Al", "4i", 0.3186, 0, 0.9943]], "relaxed_in": "r²SCAN", "starting_structure": "a calculated one from the Alexandria database"}, "ground_state": {"method": "r²SCAN", "program": "dft", "energy_above_hull_meV_per_atom": 58, "magnetic_order": "none"}, "notes_on_the_results": {"notes": ["By Löwdin's projections, Al1's p orbital along the axis of Vzz holds 0.91 electrons, and the two across it 0.91 each on average; Al2's p orbital along the axis of Vzz holds 0.94 electrons, and the two across it 0.79 each on average. These counts move charge from anions to cations, so they compare only between sites with like neighbours, and to about 0.03 electron. In our tests an imbalance of under 0.2 electron followed the gradient poorly.", "At Sr1, Sr2, Ag1, Ag2, Ag3 and Ag4, a coarser mesh of k-points may change the gradient by up to a quarter, or by 0.04 × 10²¹ V/m² where it is small.", "Where the asymmetry is near 1, Vzz's sign and axis say little."]}, "run_times": {"this_property": ["r²SCAN single point with electric field gradients, 2 runs (14 atoms): 9 s (288 k-points) and 40 s (675 k-points) on 16 vCPUs.", "r²SCAN single point (14 atoms, 288 k-points): 17 s on 16 vCPUs (AMD EPYC).", "Together these used 18 vCPU-minutes."]}}